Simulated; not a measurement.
{"formula": "Sc4Pd2Pt3", "space_group": "C2/m", "property": "orbital make-up of the electronic states", "method": {"name": "r²SCAN, with Löwdin's projections of the states", "program": "our DFT code", "known_error": "In our tests on 61 crystals, our DFT code and VASP agreed within 0.05 eV on a centre and 1 point on a share nine times in ten, but another choice of orbitals often changes a share by 10 to 60% of itself, and typically moves a centre by 0.1 eV, or by 0.3 for an early metal's d and 0.7 for a metal's p."}, "notes": ["Our DFT code projects the states on free atoms' orbitals, made orthogonal by Löwdin's method, and our own script averages over energy, so counts and shares are approximate.", "A shell's centre is the mean energy of the middle 80% of its filled states, over all its element's atoms, and its marks are the means around their 10% and 90% points. Its count includes its share of the bonds, so a formally empty shell has one too.", "Energies are from the Fermi level, and states are counted down to −12 eV, or −17 for Sc 3d. A shell may have gaps between its marks, so its centre is a mean and needn't be a level. Weight in a distant band can pull a mark far out, and the centre too.", "Densities of states are of both spins, and are converged to about 5%, except beside narrow peaks and in dips. Those at the Fermi level are averaged over about 0.1 eV, so beside a steep edge they take in its tail.", "The rest of the states lies in shells that aren't named, such as most elements' outer s, or in no orbital, as between the atoms. Most metals' empty p shells aren't projected on, so their neighbours' counts and shares take in part of that weight.", "The d shell of Sc is wide enough to take in part of the neighbours' states, so its weight in the filled states and at the Fermi level can be too high.", "These states are calculated without spin–orbit coupling, which would split Pt 5d."], "values": {"filled_shells": {"Sc 3d": {"electrons_per_atom": 1.8, "centre_eV": -2.74, "lower_mark_eV": -5.0, "upper_mark_eV": -0.3}, "Pd 4d": {"electrons_per_atom": 9.3, "centre_eV": -3.52, "lower_mark_eV": -4.8, "upper_mark_eV": -2.1}, "Pt 5d": {"electrons_per_atom": 9.0, "centre_eV": -3.56, "lower_mark_eV": -4.8, "upper_mark_eV": -1.9}}, "states_at_the_fermi_level_per_eV_per_atom": 0.54, "mean_states_per_eV_per_atom_in_ranges_from_the_fermi_level": {"−1.5 to 0 eV": 0.43, "−0.3 to 0 eV": 0.51, "0 to 0.3 eV": 0.54, "0 to 1.5 eV": 0.81}, "shares_at_the_fermi_level_percent": {"Sc 3d": 52, "Pt 5d": 9, "Pd 4d": 7, "the rest": 32}, "states_at_the_fermi_level_per_eV_per_atom_of_its_element": {"Sc 3d": 0.64, "Pd 4d": 0.18, "Pt 5d": 0.15}}, "structure": {"cell": {"a": 8.714, "b": 4.21, "c": 8.609, "beta": 98.85}, "sites": [["Sc", "4i", 0.0376, 0, 0.3415], ["Sc", "4i", 0.3442, 0, 0.1144], ["Pd", "4i", 0.3158, 0, 0.7839], ["Pt", "2a", 0, 0, 0], ["Pt", "4i", 0.3451, 0, 0.4293]], "relaxed_in": "r²SCAN", "starting_structure": "a calculated one from the Alexandria database"}, "ground_state": {"method": "r²SCAN", "program": "our DFT code", "energy_above_hull_meV_per_atom": 97, "magnetic_order": "none"}, "notes_on_the_results": {"notes": ["Within 1.5 eV of the Fermi level the density of states, per eV and atom and averaged over about 0.1 eV, is highest (1.31) at +1.00 eV. Within 1.5 eV of the Fermi level it is lowest (0.31) at −1.15 eV."]}, "run_times": {"this_property": ["Our DFT code, r²SCAN single point with density of states (9 atoms, 324 k-points, 2,312-point k-mesh for the density of states): 28 s on 16 vCPUs (AMD EPYC)."]}}